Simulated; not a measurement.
{"formula": "RbP15", "space_group": "P-1", "property": "refractive index and optical absorption", "method": {"name": "r²SCAN+rVV10 by independent particles, moved to HSE06's gap, without excitons, local fields, phonons or spin–orbit coupling", "program": "dft", "known_error": "In our tests on 54 crystals with direct gaps over 1.2 eV, it missed the refractive index measured below the gap by 3% on average, while Abbe numbers were about a quarter too high, and absorption near the edge was often only half the measured."}, "notes": ["Local fields would lower the index and the absorption most for light polarised perpendicular to its layers. In our tests on four layered semiconductors, that index less the one within the layers was 0.2 to 0.6 too high, so a large birefringence may be half the real one, and a small one many times too small or of the wrong sign.", "The onsets share the error of HSE06's gap. In our tests on 150 semiconductors to which it gave 1 to 4 eV, HSE06 missed the measured gap by 0.3 eV on average, and was up to about 1 eV too narrow in ionic ones.", "Coordinates of k are in the reciprocal axes of the conventional cell.", "The remaining notes are on the crystal's structure and ground state.", "The gap in r²SCAN+rVV10 is typically 20 to 30% too narrow, by our tests."], "values": {"refractive_index_at_long_wavelengths": 2.77, "electronic_permittivity": 7.69, "refractive_index_at_589_nm": 3.1, "refractive_index_at_589_nm_by_polarisation": {"at 48° from a": 2.83, "at 34° from c": 3.01, "at 45° from b": 3.44}, "birefringence_at_long_wavelengths": 0.383, "birefringence_at_589_nm": 0.604, "abbe_number": null, "onset_of_direct_absorption_at_1_per_μm_eV": 2.34, "onset_above_band_gap_eV": 0.33, "onset_of_direct_absorption_at_10_per_μm_eV": 2.6, "direct_absorption_at_589_nm_per_μm": 0, "efficiency_of_an_ideal_solar_cell_0.5_μm_thick_by_direct_absorption_percent": 14.0}, "structure": {"cell": {"a": 7.271, "b": 9.231, "c": 12.235, "alpha": 88.94, "beta": 78.21, "gamma": 71.05}, "sites": [["Rb", "2i", 0.2183, 0.2894, 0.4968], ["P", "2i", 0.0121, 0.1565, 0.0865], ["P", "2i", 0.0175, 0.0705, 0.6851], ["P", "2i", 0.0294, 0.6063, 0.855], ["P", "2i", 0.1114, 0.7326, 0.1929], ["P", "2i", 0.1145, 0.6024, 0.6758], ["P", "2i", 0.2066, 0.9148, 0.7843], ["P", "2i", 0.2482, 0.0027, 0.3086], ["P", "2i", 0.2886, 0.6188, 0.315], ["P", "2i", 0.3031, 0.0392, 0.1258], ["P", "2i", 0.3137, 0.516, 0.9138], ["P", "2i", 0.3366, 0.8086, 0.0627], ["P", "2i", 0.3378, 0.7092, 0.6664], ["P", "2i", 0.3877, 0.2709, 0.8735], ["P", "2i", 0.4718, 0.4082, 0.2149], ["P", "2i", 0.4819, 0.7658, 0.309]], "relaxed_in": "r²SCAN+rVV10", "starting_structure": "a calculated one from the Materials Project"}, "ground_state": {"method": "r²SCAN+rVV10", "program": "dft", "energy_above_hull_meV_per_atom": 0, "magnetic_order": "none"}, "notes_on_the_results": {"notes": ["Every transition is moved up by 0.53 eV, which makes the least direct gap 2.15 eV, as in HSE06. The band gap in HSE06 is 2.01 eV, and without phonons nothing is absorbed between the two. The calculated cell is nearly 3 copies of a smaller one, whose bands it folds together, so the least direct gap here may be an indirect gap of that smaller cell.", "The transition across r²SCAN+rVV10's least direct gap, at the zone-boundary point k = (0.5, 0.5, 0.5) in this cell's folded zone, is weak: its Kane energy 2|p|²/m is 0.01 eV, as a mean over polarisations. The first transition at that point whose mean Kane energy is 1 eV or more lies 0.65 eV higher.", "Some polarisation reaches 1 per μm at 2.29 eV, and at 2.43 eV all of them do, a spread of 0.13 eV. The first polarisation lies at 41° from c and the last at 24° from b, 36° apart.", "Up to 9 eV, the mean ε₂, smoothed by 0.1 eV, has a peak of 14 at 5.7 eV.", "The mean index rises by 0.3931 from 656 to 486 nm, for an Abbe number of 5.4, which doesn't count, since the crystal absorbs at or near those wavelengths.", "Sunlight (AM1.5G) offers 14.5 mA/cm² above the band gap of 2.01 eV, of which a film 500 nm thick on a mirror, with no reflection at its front, absorbs 9.0 by direct transitions. With only the radiative loss of a perfect absorber with that gap, a film's efficiency would be 14.0%."]}, "run_times": {"this_property": ["HSE06 single point with band energies (32 atoms, 12 k-points, bands at 8 k-points): 47 s on 32 vCPUs (Intel Xeon).", "r²SCAN+rVV10 single point with independent-particle optics (32 atoms, 24 k-points, 12-point k-mesh for the optics, 224 bands, k·p interpolation between the k-points): 43 s on 16 vCPUs (AMD EPYC).", "r²SCAN+rVV10 single point with independent-particle optics (32 atoms, 24 k-points, 1 k-point for the optics, 54 empty bands): 22 s on 16 vCPUs (AMD EPYC).", "Together these used 42 vCPU-minutes."]}}